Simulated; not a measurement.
{"formula": "MnAu5", "space_group": "P4/mmm", "property": "optical response and colour of a metal", "method": {"name": "r²SCAN", "program": "dft", "known_error": "In our tests on 21 metals, its reflectance near 633 nm missed the measured one by 4 percentage points in the median, but by 19 to 28 in copper, TiN and AuAl₂, and in an earlier test by 38 in VN."}, "notes": ["The spectrum is that of independent particles, without local fields or spin–orbit coupling. The free electrons' damping isn't calculated, but taken as 0.1 eV. The transitions between bands are smeared by 0.1 eV, and their lifetimes, which would smooth peaks and dips, are left out.", "A reflectance is a flat surface's at normal incidence, and the colour is that of its mirror reflection in daylight. They and ε are means over polarisations. The film is free-standing and has that mean ε, and the sunlight is AM1.5G. The sphere is far smaller than the wavelength, and a value for a range is a mean over photon energy.", "r²SCAN puts the filled d bands of Au too high, so any transitions from them begin too low, in a true metal by some tenths of an eV. These are the figures of the magnetic order that is given, and can change much with that order. The plasma energy and colour can be far off if the moments are false.", "The lowest plasmon is taken as the first energy at which ε₁ rises through zero with an ε₂ under 2, or under 5 if that zero is sharp.", "The remaining notes are on the crystal's structure and ground state.", "r²SCAN can give a metal moments that are too large, or that the real one lacks, and can choose the wrong order."], "caution": "The crystal's structure or ground state is in some doubt; see the notes after the results.", "values": {"unscreened_plasma_energy_of_free_electrons_eV": 7.34, "polarisation_of_plasmon_and_onset": "none, as they are those of the mean ε", "lowest_plasmon_eV": null, "interband_onset_eV": null, "reflectance_percent": {"450 nm": 47, "550 nm": 58, "633 nm": 78, "650 nm": 80}, "permittivity_at_633_nm": {"ε1": -12, "ε2": 6.4}, "interband_ε2": {"0.5 eV": 51, "0.75 eV": 40, "1 eV": 29, "1.25 eV": 14, "1.5 eV": 9.9, "2 eV": 5.4, "3 eV": 8.8, "5 eV": 5.2}, "plasmonic_quality_−ε1/ε2_at_633_nm": 1.9, "colour_CIELAB": {"L*": 82, "a*": 12, "b*": 14, "C*": 18}, "sunlight_absorbed_by_an_opaque_piece_percent": 25, "daylight_through_a_10_nm_film_percent": 48, "width_of_hyperbolic_range_eV": 0.0, "absorption_of_a_small_sphere_in_water_um2_per_um3": {"400 to 700 nm": 28, "700 to 1350 nm": 2.3}, "mean_interband_ε2_from_800_to_2500_nm": 26}, "structure": {"cell": {"a": 2.993, "c": 11.528}, "sites": [["Mn", "1a", 0, 0, 0], ["Au", "1d", 0.5, 0.5, 0.5], ["Au", "2g", 0, 0, 0.3294], ["Au", "2h", 0.5, 0.5, 0.1536]], "relaxed_in": "r²SCAN", "starting_structure": "a calculated one from the Alexandria database"}, "ground_state": {"method": "r²SCAN", "program": "dft", "energy_above_hull_meV_per_atom": 45, "magnetic_order": "ferromagnetic", "kind_of_order_is_decided_in_this_method": false}, "notes_on_the_results": {"notes": ["The free electrons' plasma energy is 7.34 eV (7.3 across c and 7.4 along c). The mean ε₁ first rises through zero at 5.05 eV, but with an ε₂ of 5.2 that is too damped to count as a plasmon. The mean ε has no plasmon up to 24 eV.", "Up to 8 eV, the mean ε₂ of the transitions between bands has a local peak of 9.4 at 2.8 eV. It is already over 1 at 0.3 eV, the lowest energy that is looked at, so no onset is given.", "Between 0.5 and 5 eV, a small sphere of it in water absorbs with its most prominent peak at 2.29 eV, where its cross-section for each volume is 37 μm² per μm³ and ε is −4.3 + 6.4i for the polarisation that absorbs most. By 5 eV that cross-section has risen further, to 72. The sphere's plasmon needs ε₁ near −3.5 and a small ε₂.", "From 5.37 eV to 5.78 eV, ε₁ is negative for one polarisation and positive for another, and that is the widest of several such stretches. But to count as hyperbolic it has to be larger in size than ε₂ in both, and no such range is 0.05 eV wide. Within that stretch it comes nearest at 5.63 eV, where ε is −0.16 + 4.9i across c and 0.16 + 4.8i along c.", "The remaining notes are on the crystal's structure and ground state.", "Started from a learned potential's guess instead, DFT relaxes the crystal into another form, with space group P4/mmm and 17.38 Å³ per atom, which is 21 meV per atom lower.", "Another structure of this formula, one from Alexandria in space group Pmmn, lies 31 meV per atom below the crystal.", "The magnetic order is undecided, since the lowest states are too close to rank with confidence.", "The magnetic order is in doubt, since the runs that ranked the orders may have filled the orbitals differently."]}, "run_times": {"this_property": ["r²SCAN single point with independent-particle optics (6 atoms, 864 k-points, 432-point k-mesh for the optics, 97 bands, k·p interpolation between the k-points, spin-polarised): 2.6 min on 4 vCPUs (Intel Xeon)."]}}